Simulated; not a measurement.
{"formula": "Tl2BaMoCl8", "space_group": "P2/m", "property": "magnetic ground state among collinear orders", "method": {"name": "r²SCAN+U+rVV10 (U = 2.7 eV on Mo)", "program": "dft", "known_error": "On oxides and halides with a U in our tests, it told rightly whether a magnet has a net moment or is an antiferromagnet in 158 of 184, missed measured ordered moments by 0.3 μB on average, and gave an order to 10 of 11 that really have none. Its competing phases and elements may have used any of our builds. Put on one zero, their energies agreed within 0.13 meV per atom in nine of ten, but about one magnetic run in fifty ended in another state."}, "notes": ["The moments are spins alone, and a site's is that within a sphere whose radius is about 0.4 of its atom's shortest bond. That holds only a third to three quarters of a 4d or 5d ion's spin.", "A label such as Cl2 counts that element's sites, in the structure's order.", "The values with spin–orbit coupling rest on a further run, with no atom moved and the spins started along c. All the others leave it out."], "caution": "Some of these results are doubtful; see the notes after them.", "values": {"magnetic_order": "antiferromagnetic", "kind_of_order_is_decided_in_this_method": false, "net_moment_μB_per_formula_unit": 0.0, "site_moments_μB": {"Mo": [1.54, -1.54], "Cl2": [0.03, -0.03]}, "with_spin_orbit": {"sizes_of_spin_moments_μB": {"Mo": 1.54}}, "without_it_on_the_same_k_points": {"sizes_of_spin_moments_μB": {"Mo": 1.54}}, "list_of_orders": [{"order": "the ground state's order (spins opposed in all of the Mo–Mo pairs at 5.72 Å, none at 7.42 Å and none at 8.85 Å)", "energy_meV_per_magnetic_atom": -9.0}, {"order": "spins opposed in all of the Mo–Mo pairs at 5.72 Å, none at 7.42 Å and all at 8.85 Å", "energy_meV_per_magnetic_atom": -9.0}, {"order": "spins opposed in none of the Mo–Mo pairs at 5.72 Å, all at 7.42 Å and all at 8.85 Å", "energy_meV_per_magnetic_atom": -6.3}, {"order": "spins opposed in none of the Mo–Mo pairs at 5.72 Å, all at 7.42 Å and none at 8.85 Å", "energy_meV_per_magnetic_atom": -5.9}, {"order": "parallel spins", "energy_meV_per_magnetic_atom": 0}]}, "structure": {"cell": {"a": 5.714, "b": 8.852, "c": 7.412, "beta": 106.56}, "sites": [["Tl", "2i", 0, 0.2597, 0], ["Ba", "1g", 0.5, 0, 0.5], ["Mo", "1h", 0.5, 0.5, 0.5], ["Cl", "2m", -0.0355, 0, 0.2525], ["Cl", "2n", 0.0886, 0.5, 0.3251], ["Cl", "4o", 0.4384, 0.3023, 0.7129]], "relaxed_in": "r²SCAN+U+rVV10 (U = 2.7 eV on Mo)", "starting_structure": "a calculated one from the Alexandria database"}, "ground_state": {"method": "r²SCAN+U+rVV10", "program": "dft", "energy_above_hull_meV_per_atom": 113}, "notes_on_the_results": {"notes": ["A second start reached a lower form with another magnetic state, so the kind of order isn't decided.", "By their coarse meshes of k-points, the list's energies can be several meV off.", "The crystal's relaxation moved far from the starting structure.", "Started from a learned potential's guess instead, DFT relaxes the crystal into another form, with space group P-1 and 29.60 Å³ per atom, which is 3 meV per atom lower. That form is ferromagnetic, with moments of up to 1.64 μB within atomic spheres.", "Spins are opposed in all of the Mo–Mo pairs at 5.71 Å and in none at 7.41 Å. The spins form alternating (100) layers, 5.5 Å apart.", "This is the lowest state found from 13 collinear starts. The list's distances and energies, per Mo, are from rougher runs with fewer k-points, on the structure relaxed from parallel spins. With the two compared states relaxed and with the full k-points, this state lies 8.7 meV per Mo below parallel spins. The list leaves out further states, from −4.4 up.", "The electrons with a U may settle in several states, and this is the lowest that a search found in this cell.", "The gap in r²SCAN+U+rVV10 may be too narrow, but a U on Mo or W can also open a gap in a crystal that is really a metal."]}}